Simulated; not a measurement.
{"formula": "C26H36CoN2O14", "space_group": "P-1", "property": "magnetic ground state among collinear orders", "method": {"name": "r²SCAN+rVV10", "program": "dft", "known_error": "On insulators without a U in our tests, it told rightly whether a magnet has a net moment or is an antiferromagnet in 124 of 135, missed measured ordered moments by 0.4 μB on average, and gave an order to 9 of 22 that really have none. Its competing phases and elements may have used any of our builds. Put on one zero, their energies agreed within 0.13 meV per atom in nine of ten, but about one magnetic run in fifty ended in another state."}, "notes": ["The moments are spins alone, and a site's is that within a sphere whose radius is about 0.4 of its atom's shortest bond.", "Without a U, the gap in r²SCAN+rVV10 of a compound with moments on an open d shell can be several times too narrow."], "caution": "Some of these results are doubtful; see the notes after them.", "structure": {"cell": {"a": 7.103, "b": 7.408, "c": 13.511, "alpha": 85.43, "beta": 83.51, "gamma": 73.76}, "sites": [["N", "2i", 0.333, 0.7575, 0.7561], ["H", "2i", 0.0106, 0.3335, 0.0756], ["H", "2i", 0.084, 0.6338, 0.0276], ["H", "2i", 0.1101, 0.1537, 0.832], ["H", "2i", 0.1355, 0.5513, 0.4085], ["H", "2i", 0.1308, 0.0429, 0.6413], ["H", "2i", 0.1875, 0.147, 0.1903], ["H", "2i", 0.1864, 0.2971, 0.541], ["H", "2i", 0.1936, 0.8176, 0.1441], ["H", "2i", 0.2537, 0.9478, 0.8313], ["H", "2i", 0.2339, 0.8933, 0.3216], ["H", "2i", 0.3578, 0.8439, 0.057], ["H", "2i", 0.3373, 0.6058, 0.5281], ["H", "2i", 0.3279, 0.1758, 0.9585], ["H", "2i", 0.3866, 0.0169, 0.6098], ["H", "2i", 0.3298, 0.3084, 0.0426], ["H", "2i", 0.3947, 0.5939, 0.8853], ["H", "2i", 0.4427, 0.2951, 0.6208], ["H", "2i", 0.4679, 0.2894, 0.8045], ["Co", "1a", 0, 0, 0], ["C", "2i", 0.1199, 0.5222, 0.212], ["C", "2i", 0.155, 0.3685, 0.2909], ["C", "2i", 0.1574, 0.4068, 0.3899], ["C", "2i", 0.1854, 0.1817, 0.2668], ["C", "2i", 0.1876, 0.2637, 0.4644], ["C", "2i", 0.2146, 0.0379, 0.3397], ["C", "2i", 0.2156, 0.0786, 0.4389], ["C", "2i", 0.2668, 0.9519, 0.6055], ["C", "2i", 0.3177, 0.7605, 0.6581], ["C", "2i", 0.3527, 0.5969, 0.6071], ["C", "2i", 0.3859, 0.5906, 0.806], ["C", "2i", 0.4092, 0.4248, 0.6594], ["C", "2i", 0.4261, 0.4205, 0.7608], ["O", "2i", 0.0525, 0.724, 0.9694], ["O", "2i", 0.076, 0.6911, 0.2361], ["O", "2i", 0.1365, 0.4762, 0.1217], ["O", "2i", 0.1926, 0.0569, 0.8749], ["O", "2i", 0.2276, 0.9054, 0.0912], ["O", "2i", 0.2468, 0.9273, 0.5044], ["O", "2i", 0.4089, 0.2413, 0.9865]], "relaxed_in": "r²SCAN+rVV10", "starting_structure": "a measured one from the Crystallography Open Database"}, "values": {"magnetic_order": "ferromagnetic", "kind_of_order_is_decided_in_this_method": false, "net_moment_μB_per_formula_unit": 3.0, "magnetisation_T": 0.052, "site_moments_μB": {"Co": 2.59}}, "ground_state": {"method": "r²SCAN+rVV10", "program": "dft", "energy_above_hull_meV_per_atom": 146}, "notes_on_the_results": {"notes": ["Its volume ends 7% smaller than in the measured structure from which it began. The calculation leaves out thermal and zero-point expansion.", "The magnetic order is undecided, since the lowest states are too close to rank with confidence. One of them has opposed spins and no net moment, and the values are for another. The spins lie 7.1 Å or more apart and hardly couple, so they would be paramagnetic at all but the lowest temperatures.", "This is the lowest state found from nine collinear starts. With the full k-points, and relaxed only where that promised a gain, the best other state, in which the share of Co–Co pairs that are opposed is none at 7.10 Å, all at 7.41 Å and none at 13.51 Å, lies within 0.1 meV per Co of it.", "Other spin states of Co were relaxed from the one that is given, of a net 3 μB per Co, with any net moment held. They kept its symmetry, so another distortion could lower them. The state of 1 μB lies 551 meV per Co higher."]}}